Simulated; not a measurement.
{"conductor": "RuAl (CsCl type)", "grain_boundary": "asymmetric 22.6° boundary (13 -11 3)/(7 13 -9) (Σ13)", "series": ["Asymmetric high-angle grain boundaries in RuAl (CsCl type)", "The asymmetric 22.6° boundary (13 -11 3)/(7 13 -9) (Σ13) in cubic conductors"], "method_of_the_energies": "Plane-wave PAW DFT in our DFT code, at 0 K, without vibrations or spin–orbit coupling. The periodic cell has 362 atoms, and two boundaries about 16 Å apart, which an inversion makes alike. r²SCAN relaxed its atoms (to 0.015 eV/Å, on a coarser mesh, and without the program's test for saddles) and its third vector. The energies are single points on a mesh of 14 k-points in the whole zone, in a single layer along the normal, with a Gaussian smearing of 0.15 eV extrapolated to none, and with the search for lower electronic states on. Those in PBEsol and RPBE are on r²SCAN's structures, scaled evenly to each method's own bulk volume. The plane waves fade out smoothly around 450 eV in r²SCAN, 450 eV in PBEsol and 450 eV in RPBE. The boundary's energy is the excess over the perfect crystal, on the same k-points in the plane, so that much of their error cancels.", "method_of_the_resistance": "Landauer transmission at zero bias between two semi-infinite perfect crystals, from plane-wave PAW DFT in our DFT code, in r²SCAN, PBEsol and LAK (the meta-GGA of Lebeda, Aschebrock and Kümmel), all on one structure. The junction's potential comes from a slab of 530 atoms, with about 15 Å or more of each crystal, k-points that span 38 Å or more, a Gaussian smearing of 0.1 eV and no search for lower electronic states. Each crystal's potential comes from a bulk run of its own. The plane waves fade out smoothly around 450 eV in r²SCAN, 360 eV in PBEsol and 570 eV in LAK. The conductance per area, G, is averaged over the electrons' energies at 300 K, with the atoms at rest, and is summed over 42 inequivalent k-points in r²SCAN, on a fixed mesh of 10×8. With G₁ and G₂ the perfect crystals' ballistic conductances, the specific resistance is 1/G − (1/G₁ + 1/G₂)/2, a formula that takes the arriving electrons' directions to be randomised. 1 fΩ m² is 10⁻¹⁵ Ω m². The junction is one boundary of the periodic cell, cut midway to the next on each side, and not relaxed again. The program's second, refined self-consistent run was left out.", "structure_found_by": "Learned potentials only proposed the structures. 4 independent searches, and one more from their best, made 6,724 trials on the learned NEP89 and PET-MAD-XS, many with annealing, that varied the grains' slide and the boundary's number of atoms, and exchanged unlike atoms, at the crystal's own composition. The learned PET-MAD ranked the best, and another learned potential annealed the lowest again. r²SCAN relaxed 13 candidates, and this is the lowest that ended soundly, as the relaxation's mesh ranked them. No larger repeat was tried, and the search kept the boundary to a layer about 10 Å thick.", "tests": "These tests began from our usual meshes, which have a single layer of k-points along the normal. We tested one randomly drawn high-angle boundary in each of nine conductors, in r²SCAN. Grains about 1.7 times as thick changed the energy by at most 3%. Outside MoSi2, they changed the resistance by 4% in Cu and by under 2% in the rest. In six, 18 Å of each crystal in place of 11, and a finer sum over k-points, each changed the resistance by under 1%. MoSi2's changed by 7% with a longer slab and by 2% with a finer sum. Searches twice as long, from other seeds, changed the energy by at most 1.9% for eight boundaries in elemental metals and eight in compounds, but two of their resistances by 5 and 9%. For one boundary each in CoAl, RhAl, IrAl, NiSi and NiSi2, 22 Å of each crystal in place of 15 changed the resistance by at most 0.4%, though a crystal's potential had strayed by up to 0.5 eV. On 15 ordered grain boundaries in 11 conductors, 25 Å of each crystal in the slab changed the resistance by at most 0.5%. As a second code, SIESTA with TBtrans repeated 21 of our smaller general boundaries and faults in PBEsol, on the same structures and by the same formula. Of those, 9 had guests, and all were drawn at random. Our DFT code's whole resistance differed from SIESTA's by a median 0.9%, and by at most 19%.", "lab_check": "We found no usable measurement of the resistance of a boundary or fault in such a compound. On elemental metals' clean boundaries this method missed its lab check, as in earlier studies, since real polycrystals resisted up to several times as much. These energies haven't been compared with measurements.", "geometry": {"chosen": "At random, from the boundaries with unlike planes on the two sides that fit a small periodic cell, are turned by over 15° and lie over 10° from a symmetric one, leaving out those near Σ3 to Σ11. It stands for a general boundary, but isn't a draw from a real film's.", "lower grain": {"plane": "(13 -11 3)", "along_x": "[-1 -2 -3]"}, "upper grain": {"plane": "(7 13 -9)", "along_x": "[-2 -1 -3]"}, "disorientation_deg": 22.6, "that_smallest_equivalent_rotation's_axis_from_the_boundary's_normal_deg": 41, "sigma": 13, "largest_strain_of_either_grain_in_the_plane_percent": 0.0, "r²SCAN_lattice_constants_A": [2.983, 2.983, 2.983]}, "energy_J_m2": {"r²SCAN": 1.53, "PBEsol": 1.55, "RPBE": 1.37}, "resistance": {"r²SCAN": {"specific_resistance_fOhm_m2": 1.24, "conductance_per_fOhm_m2": 0.507, "perfect_crystal's_ballistic_conductance_per_fOhm_m2": {"lower grain": 1.36, "upper grain": 1.37}, "percent_of_channels_reflected": {"lower grain": 62.9, "upper grain": 63.1}, "percent_that_must_reflect_for_want_of_a_channel_at_the_same_wavevector_of_this_cell": {"lower grain": 2.0, "upper grain": 2.0}, "change_in_the_resistance_on_every_other_k_point_percent": 0.3}, "PBEsol": {"specific_resistance_fOhm_m2": 1.17, "conductance_per_fOhm_m2": 0.5275, "perfect_crystal's_ballistic_conductance_per_fOhm_m2": {"lower grain": 1.37, "upper grain": 1.38}, "percent_of_channels_reflected": {"lower grain": 61.4, "upper grain": 61.7}, "percent_that_must_reflect_for_want_of_a_channel_at_the_same_wavevector_of_this_cell": {"lower grain": 2.0, "upper grain": 3.0}, "change_in_the_resistance_on_every_other_k_point_percent": 0.2}, "LAK": {"specific_resistance_fOhm_m2": 1.34, "conductance_per_fOhm_m2": 0.4833, "perfect_crystal's_ballistic_conductance_per_fOhm_m2": {"lower grain": 1.36, "upper grain": 1.37}, "percent_of_channels_reflected": {"lower grain": 64.6, "upper grain": 64.7}, "percent_that_must_reflect_for_want_of_a_channel_at_the_same_wavevector_of_this_cell": {"lower grain": 2.0, "upper grain": 2.0}, "change_in_the_resistance_on_every_other_k_point_percent": 0.4}}, "its_range_across_methods_as_percent_of_their_mean": 13.6, "resistivity_that_one_such_boundary_across_a_line_every_10_nm_would_add_uOhm_cm": {"r²SCAN": 12.4, "PBEsol": 11.7, "LAK": 13.4}, "resistance_over_that_of_a_wall_that_scatters_every_electron_at_random": {"r²SCAN": 1.7, "PBEsol": 1.6, "LAK": 1.8}, "copper_by_the_same_methods": {"of": "the same boundary", "specific_resistance_fOhm_m2": {"r²SCAN": 0.182, "PBEsol": 0.183, "LAK": 0.185}, "this_one's_over_that": {"r²SCAN": 6.8, "PBEsol": 6.4, "LAK": 7.2}}, "another_form_of_this_boundary": {"about": "In r²SCAN, the next form, as the relaxation's mesh ranked them.", "energy_J_m2": 1.53, "specific_resistance_fOhm_m2": 1.26}, "the_boundary": {"about": "In r²SCAN, against the perfect crystal with as many atoms. An atom is disturbed if its dozen or so nearest neighbours lie, as a root mean square, over 0.26 Å from their places on either side, where one of the wrong element counts as missing.", "repeat's_area_A2": 153.9, "excess_volume_A3_per_A2": 0.24, "disturbed_atoms_per_nm2": 37.7, "thickness_of_their_layer_A": 6.5, "change_in_pairs_within_2.78_A_per_nm2": {"Al–Al": 8.4, "Al–Ru": -26.0, "Ru–Ru": 7.1}, "shortest_distances_A": {"Al–Al": {"here": 2.54, "in_the_bulk": 2.98}, "Al–Ru": {"here": 2.37, "in_the_bulk": 2.58}, "Ru–Ru": {"here": 2.41, "in_the_bulk": 2.98}}, "roomiest_hole's_distance_to_its_atoms_A": {"here": 2.15, "in_the_bulk": 1.67}}, "structure": {"repeat_in_the_plane_A": [[11.1615, 0.0, 0.0], [-2.3917, 13.7857, 0.0]], "lower_crystal": {"fills_the_heights_below_A": -0.043, "vectors_A": [[-11.1615, 0.0, 0.0], [2.3917, -13.7857, 0.0], [0.0, -5.1639, 0.1725]], "atoms_A": [["Ru", 0.0, 0.0, 0.0], ["Al", -2.392, 0.876, 0.431]]}, "atoms_between_A": [["Ru", 0.0, 0.0, 0.0], ["Al", 8.773, 11.217, 0.046], ["Ru", 8.777, 8.635, 0.121], ["Al", 8.768, 6.046, 0.218], ["Ru", 8.758, 3.44, 0.378], ["Al", 8.765, 0.856, 0.493], ["Ru", 6.374, 12.077, 0.546], ["Al", 6.375, 9.495, 0.602], ["Ru", 6.377, 6.912, 0.64], ["Al", 6.356, 4.322, 0.737], ["Ru", 6.373, 1.736, 0.868], ["Al", 3.996, 12.946, 1.019], ["Ru", 3.993, 10.378, 1.085], ["Al", 3.995, 7.798, 1.129], ["Ru", 3.978, 5.212, 1.194], ["Al", 3.99, 2.646, 1.257], ["Ru", 4.001, 0.067, 1.331], ["Al", 1.613, 11.268, 1.465], ["Ru", 1.607, 8.683, 1.586], ["Al", 1.601, 6.092, 1.685], ["Ru", 1.587, 3.502, 1.74], ["Al", 1.574, 0.92, 1.805], ["Ru", -0.791, 12.14, 1.842], ["Al", -0.776, 9.571, 1.922], ["Ru", -0.798, 6.961, 2.069], ["Al", 10.364, 4.343, 2.218], ["Ru", 10.353, 1.779, 2.302], ["Al", 7.97, 13.003, 2.343], ["Ru", 7.967, 10.427, 2.382], ["Al", 7.943, 7.843, 2.402], ["Ru", 7.99, 5.251, 2.504], ["Al", 7.98, 2.658, 2.72], ["Ru", 7.973, 0.102, 2.872], ["Al", 5.586, 11.297, 2.925], ["Al", 5.583, 6.13, 2.94], ["Ru", 5.564, 8.716, 2.95], ["Ru", 5.596, 3.534, 3.071], ["Al", 5.579, 0.956, 3.225], ["Ru", 3.2, 12.154, 3.347], ["Al", 3.184, 9.577, 3.469], ["Ru", 3.221, 7.041, 3.474], ["Al", 3.198, 4.451, 3.507], ["Ru", 3.172, 1.847, 3.564], ["Al", 0.798, 13.065, 3.596], ["Ru", 0.818, 10.487, 3.797], ["Al", 0.845, 7.877, 3.918], ["Ru", 0.772, 5.3, 3.998], ["Al", 0.76, 2.69, 4.102], ["Al", -1.583, 11.349, 4.104], ["Ru", 9.555, 8.732, 4.165], ["Ru", 0.793, 0.121, 4.191], ["Al", 9.515, 6.1, 4.351], ["Ru", 9.569, 3.54, 4.599], ["Al", 7.14, 9.653, 4.709], ["Ru", 7.216, 12.248, 4.717], ["Ru", 7.172, 7.084, 4.72], ["Al", 7.258, 4.56, 4.742], ["Al", 9.605, 1.017, 4.748], ["Ru", 7.187, 1.895, 5.122], ["Al", 4.784, 13.04, 5.209], ["Ru", 4.876, 5.363, 5.271], ["Ru", 4.758, 10.451, 5.289], ["Al", 4.692, 2.732, 5.308], ["Al", 4.811, 7.927, 5.378], ["Ru", 4.695, 0.084, 5.518], ["Al", 2.442, 6.245, 5.682], ["Al", 2.381, 11.282, 5.687], ["Ru", 2.361, 3.687, 5.809], ["Al", 2.417, 1.147, 5.874], ["Al", -0.036, 9.584, 5.877], ["Ru", -0.026, 12.345, 5.985], ["Ru", 2.397, 8.722, 6.063], ["Ru", -0.164, 6.99, 6.162], ["Al", 8.74, 7.932, 6.371], ["Al", -0.011, 4.436, 6.398], ["Ru", 8.861, 10.572, 6.413], ["Ru", 0.115, 1.879, 6.641], ["Al", 8.796, 13.164, 6.648], ["Ru", 8.788, 5.326, 6.861], ["Al", 6.364, 11.445, 6.885], ["Ru", 6.522, 3.527, 6.886], ["Al", 6.575, 6.29, 6.962], ["Ru", 8.74, 0.224, 7.171], ["Al", 9.0, 2.771, 7.205], ["Ru", 6.605, 8.904, 7.207], ["Al", 6.185, 0.821, 7.259], ["Al", 3.894, 4.69, 7.338], ["Ru", 3.902, 12.133, 7.586], ["Ru", 4.098, 2.181, 7.749], ["Al", 4.223, 9.627, 7.824], ["Ru", 4.499, 7.069, 7.931], ["Al", 1.632, 12.864, 7.955], ["Ru", 1.529, 5.86, 7.996], ["Al", 0.645, 8.322, 7.995], ["Ru", -0.278, 11.051, 8.001], ["Al", 1.763, 3.261, 8.22], ["Ru", 2.156, 0.635, 8.395], ["Ru", 9.297, 8.694, 8.606], ["Al", 8.264, 11.001, 8.704], ["Al", -1.079, 6.251, 8.837], ["Ru", 1.886, 10.211, 8.864], ["Al", 5.85, 4.768, 8.954], ["Ru", -0.552, 3.801, 8.964], ["Ru", 6.86, 2.344, 9.046], ["Al", -0.063, 1.304, 9.21], ["Al", 5.129, 13.569, 9.274], ["Ru", 5.898, 11.192, 9.334], ["Al", 2.703, 7.549, 9.468], ["Ru", 7.518, 6.489, 9.57], ["Al", 6.759, 8.841, 9.706], ["Ru", -1.159, 12.609, 9.717], ["Ru", 3.474, 4.912, 9.725], ["Ru", 5.102, 0.219, 9.91], ["Al", 4.397, 2.62, 10.107], ["Al", 8.348, 4.116, 10.135], ["Al", -0.469, 10.07, 10.268], ["Al", 3.51, 11.549, 10.28], ["Ru", 8.943, 1.593, 10.295], ["Ru", 0.382, 7.717, 10.309], ["Ru", 4.333, 9.079, 10.465], ["Al", 1.074, 5.219, 10.493], ["Al", 7.468, 12.834, 10.645], ["Ru", 1.881, 2.744, 10.667], ["Al", 5.124, 6.644, 10.787], ["Ru", 8.31, 10.396, 11.03], ["Al", 2.786, 0.401, 11.073], ["Al", 9.098, 7.946, 11.179], ["Ru", 1.136, 11.759, 11.222], ["Ru", 5.974, 4.173, 11.241], ["Ru", 9.902, 5.544, 11.38], ["Al", 1.973, 9.316, 11.517], ["Al", 6.657, 1.67, 11.53], ["Al", -0.488, 3.064, 11.587], ["Ru", 5.114, 13.043, 11.639], ["Ru", 0.31, 0.573, 11.825], ["Ru", 2.749, 6.802, 11.826], ["Al", 5.899, 10.601, 11.883], ["Ru", 6.715, 8.152, 12.113], ["Al", 3.5, 4.328, 12.159], ["Al", -1.236, 11.945, 12.29], ["Al", 7.559, 5.779, 12.365], ["Ru", 4.308, 1.914, 12.416], ["Al", 2.721, 13.268, 12.548], ["Ru", -0.444, 9.468, 12.602], ["Ru", 8.32, 3.29, 12.637], ["Al", 0.354, 7.016, 12.782], ["Ru", 3.519, 10.842, 12.797], ["Al", 9.101, 0.839, 12.864], ["Ru", 1.109, 4.576, 12.979], ["Al", 4.325, 8.409, 13.02], ["Ru", 7.5, 12.174, 13.165], ["Al", 1.884, 2.147, 13.22], ["Ru", 5.131, 5.942, 13.337], ["Al", 8.3, 9.717, 13.488], ["Ru", 0.332, 13.507, 13.544], ["Al", 5.93, 3.481, 13.7], ["Ru", 9.121, 7.289, 13.703], ["Al", 1.153, 11.084, 13.754], ["Al", 9.904, 4.854, 13.913], ["Ru", 6.719, 1.027, 13.928], ["Ru", 1.936, 8.614, 14.038], ["Al", 5.114, 12.377, 14.133], ["Ru", 10.681, 2.391, 14.149], ["Al", 2.711, 6.139, 14.307], ["Ru", 5.909, 9.943, 14.362], ["Al", -2.072, 13.744, 14.406], ["Ru", 3.513, 3.702, 14.602], ["Al", 6.724, 7.52, 14.618], ["Ru", -1.246, 11.287, 14.775], ["Al", 4.328, 1.273, 14.879], ["Ru", 7.52, 5.077, 14.893], ["Al", -0.454, 8.823, 15.068], ["Ru", 2.721, 12.629, 15.076], ["Al", 8.308, 2.631, 15.152], ["Ru", 0.337, 6.386, 15.273], ["Al", 3.523, 10.199, 15.293], ["Ru", 9.1, 0.178, 15.412], ["Al", 1.113, 3.949, 15.493], ["Ru", 4.309, 7.739, 15.54], ["Al", 7.495, 11.511, 15.659], ["Ru", 1.912, 1.513, 15.733], ["Al", 5.115, 5.295, 15.853]], "upper_crystal": {"fills_the_heights_above_A": 15.896, "vectors_A": [[-11.1615, 0.0, 0.0], [2.3917, -13.7857, 0.0], [-2.3918, -6.2243, 0.1725]], "atoms_A": [["Ru", 7.507, 5.065, 14.904], ["Al", 5.115, 5.295, 15.853]]}}, "run_times": ["r²SCAN relaxation of the bulk, in our DFT code (2 atoms): 8 s on 16 vCPUs (AMD EPYC).", "search for the boundary's low forms, on the learned potentials NEP89, PET-MAD-XS and PET-MAD, 5 runs: 8,769 to 8,987 s each on 32 vCPUs (AMD EPYC, Intel Xeon).", "anneals by molecular dynamics, and relaxations with a learned potential, and not DFT, 3 runs (346 to 378 atoms): 633 to 738 s each on one shared H100.", "r²SCAN relaxation of a form of the boundary, in our DFT code, 13 runs (346 to 378 atoms): 14 to 27 s each on one H100.", "r²SCAN single points of the grains' perfect crystals, in our DFT code, 2 runs (2 atoms): 13 s each on one H100.", "r²SCAN single point of the bicrystal, in our DFT code, 2 runs (362 to 364 atoms): 250 to 254 s each on one H100.", "PBEsol relaxation of the bulk, in our DFT code (2 atoms): 6 s on 16 vCPUs (AMD EPYC).", "PBEsol single point of the bicrystal, in our DFT code (362 atoms): 46 s on one H100.", "PBEsol single points of the grains' perfect crystals, in our DFT code (2 atoms): 22 s on one H100.", "RPBE relaxation of the bulk, in our DFT code (2 atoms): 6 s on 16 vCPUs (AMD EPYC).", "RPBE single point of the bicrystal, in our DFT code (362 atoms): 45 s on one H100.", "RPBE single points of the grains' perfect crystals, in our DFT code (2 atoms): 12 s on one H100.", "r²SCAN transmission in our DFT code, 2 runs (530 to 531 atoms): 729 to 733 s each on one H100.", "PBEsol transmission in our DFT code (530 atoms): 365 s on one H100.", "LAK transmission in our DFT code (530 atoms): 1,144 s on one H100."]}